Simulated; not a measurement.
{"formula": "CoNiGa2", "space_group": "Cmcm", "property": "Bader charges", "method": {"name": "r²SCAN, with Bader's analysis of the density", "program": "our DFT code", "known_error": "In our tests on over 100 crystals, our DFT code's and VASP's mean charges of an element differed by 0.01 e in the median, and by about 0.3 e at most, in perchlorates, where our DFT code's match a calculation with all the electrons."}, "notes": ["A Bader charge is not an oxidation state: in a salt it's usually smaller, and in an alloy it also counts how the atoms share the space.", "Our own script averages the atoms' charges, and gives any maximum of the density on a bond between two like atoms of a non-metal or metalloid to those atoms.", "Electrons between the atoms, as in an electride, count as an atom's unless the density has a maximum there.", "The remaining notes are on the crystal's structure and ground state.", "r²SCAN puts the magnetic metals Cr, Fe and Co too low in energy beside many of their compounds, so one that has been made can seem unstable, most of all where that element is among its competing phases.", "r²SCAN can give a metal moments that are too large, or that the real one lacks, and can choose the wrong order."], "structure": {"cell": {"a": 5.734, "b": 8.144, "c": 4.082}, "sites": [["Co", "4c", 0, 0.1277, 0.25], ["Ni", "4c", 0, 0.6249, 0.25], ["Ga", "8g", 0.2524, 0.3762, 0.25]], "relaxed_in": "r²SCAN", "starting_structure": "a calculated one from the Open Quantum Materials Database"}, "values": {"mean_charges_e": {"Co": -0.26, "Ni": -0.37, "Ga": 0.32}, "mean_basin_volumes_Å3": {"Co": 12.0, "Ni": 12.1, "Ga": 11.8}}, "ground_state": {"method": "r²SCAN", "program": "our DFT code", "energy_above_hull_meV_per_atom": 35, "magnetic_order": "ferromagnetic"}, "run_times": {"this_property": ["Our DFT code, r²SCAN single point with Bader charges (8 atoms, 864 k-points, spin-polarised): 42 s on 16 vCPUs (Intel Xeon)."]}}